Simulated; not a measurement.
{"step": "Me-amd* → CH3CNCH3* + CH3N*", "abbreviations": {"Me-amd": "N,N'-dimethylacetamidinate, C4H9N2"}, "face": "CsCl-type RuSi(110)", "about": "Part of a network of reactions for the thermal atomic layer deposition of RuSi on itself. The slab was cut from the crystal at rev-vdW-DF2's lattice (a = 2.931 Å), and is 6.3 Å thick, with its lowest 50% of atoms held and Ru and Si outermost. In rev-vdW-DF2 it had the lowest surface energy of 8 endings of 5 low-index faces that aren't polar, each in its smallest cell, at chemical potentials midway between those of the film's equilibria with its two neighbouring solids. In rev-vdW-DF2's tests of this slab with Cl, CO and an adatom, a finer k-mesh than the energies' moved an energy of adsorption by up to 0.03 eV (1.5%), a wider cell (where the site was the same) by 0.02 eV (1.1%), and more held layers by 0.04 eV (2.2%), where the percentages are of those energies' mean size. The film is taken to be this form of the crystal, though it may grow in another, or be amorphous.", "method": "Plane-wave PAW DFT in our DFT code. rev-vdW-DF2 made the structures and vibrations, from starts that learned potentials proposed, and r²SCAN+rVV10, optB88-vdW and RPBE are single points on those structures. optB88-vdW is close kin to rev-vdW-DF2, so their agreement shows little, and RPBE has no dispersion, so it binds large fragments too weakly. A star marks what is adsorbed. Each fragment is alone in its cell on a clean face, where a film that grows is crowded and rough. Energies are electronic, with no zero-point energy unless they say so. The slab is Ru32Si32, with its lowest 32 atoms held, in a cell of 0.97 nm² by 22.5 Å, with a dipole correction. Its k-mesh is 2×2 shifted for structures and 3×3 for energies, which are extrapolated from a Gaussian smearing of 0.2 eV. Each energy had a search for lower electronic states. rev-vdW-DF2's also tested for a magnet, and the other methods have spin only where it found one. Wavenumbers are with the slab held still, so by the reduced mass the stretch of a bond to one of its atoms is too low, by up to about half where that atom is much the lighter. Reactants and products are each at their lowest found, and apart, from runs that aren't among those timed here. Atoms count as bonded within 1.22 times the sum of their covalent radii plus 0.1 Å, and hollows of different stacking aren't told apart.", "search": "The learned potential PET-MAD began 18 scans and 40 guesses with the bonds half made, and refined the lowest, which it also tried at 24 other places. Another learned potential climbed from 32 copies of the lowest tops. DFT tried 1 of the lowest paths, and a lower one may exist. Moves between sites and conformers are taken to be faster than the step. One calculator jumped between all these structures, which is the likely cause of any warning on its trajectory's energy.", "known_errors": ["Against 15 barriers of small molecules on Ru, Rh, Ir and NiAl, derived from measurements (three are those of functionals that match molecular beams, one of them RPBE), the mean absolute error was 0.41 eV (46% of the mean size) in rev-vdW-DF2, 0.50 (55%) in r²SCAN+rVV10, 0.35 (39%) in optB88-vdW and 0.16 (18%) in RPBE. On average rev-vdW-DF2 put the 7 from the gas 0.56 eV (77%) too low, the 5 splittings on the surface 0.29 eV (31%) too low and the 3 recombinations 0.28 eV (22%) too high. In rev-vdW-DF2, 29 differences between them of over 0.2 eV (0.87 on average) were 58% off, and 86% had the right sign. So rev-vdW-DF2 missed our pass mark (0.2 eV and 25%, with differences under 50% off and 85% right in sign). RPBE met it. Trends between faces are barely tested. No measured case had a halogen, a precursor or a large ligand, or was on Mo or a silicide.", "A random 162 steps were searched again on PET-MAD alone, about three times as hard and from another seed. In rev-vdW-DF2 its top was over 0.1 eV lower (about 14% of a typical barrier) in 24, and that much higher in 11. Only 10 of the lower ones were converged saddles that lead to the products, and those were at most 0.5 eV lower.", "As a test of the program alone, VASP made r²SCAN+rVV10 single points on the same structures for 1099 steps of smaller fragments without spin. Its barriers differed from our DFT code's by a mean 0.004 eV (0.6% of their mean size), and by at most 0.03."], "outcome": "The top is a saddle that was converged on DFT's forces, with a negative curvature along its mode. DFT relaxations from its two sides gave the structures before and after it. Those could stop at 0.05 eV/Å, so either may be a shelf and no true minimum.", "top_above_the_reactants_eV": {"rev-vdW-DF2": 1.31, "r²SCAN+rVV10": 1.29, "optB88-vdW": 1.33, "RPBE": 1.72, "range": "0.43 eV, 30% of their mean size (0.04 eV without RPBE)"}, "reaction_energy_eV": {"rev-vdW-DF2": -0.03, "r²SCAN+rVV10": 0.03, "optB88-vdW": -0.03, "RPBE": 0.13, "range": "0.16 eV, of values near zero (0.06 eV without RPBE)", "signs": "too near zero to tell"}, "rates": {"about": "By transition-state theory, at kT/h over the highest in free energy of the top and the two sides, with no tunnelling, diffusion or count of equivalent paths. Where two fragments meet, a constant is per site, and is to be multiplied by both coverages. The adsorbate's atoms vibrate harmonically on a rigid slab, with imaginary modes and those under 50 cm⁻¹ raised to that, which understates the entropy of what is loosely bound.", "°C": [200, 300, 400], "forward": {"rev-vdW-DF2_zero_point_change_to_the_top_eV": -0.1, "rev-vdW-DF2_prefactor_over_the_top_at_300_°C_per_s": "1.6e+12", "log10_rate_constant_per_s": {"rev-vdW-DF2": [-0.7, 1.6, 3.2], "r²SCAN+rVV10": [-0.4, 1.8, 3.4], "optB88-vdW": [-0.9, 1.4, 3.1], "RPBE": [-5.1, -2.0, 0.1], "range": [4.7, 3.8, 3.3], "range_without_RPBE": [0.5, 0.4, 0.3]}}, "backward": {"rev-vdW-DF2_zero_point_change_to_the_top_eV": -0.02, "rev-vdW-DF2_prefactor_over_the_top_at_300_°C_per_s": "2.7e+11", "log10_rate_constant_per_s": {"rev-vdW-DF2": [-2.6, -0.2, 1.5], "r²SCAN+rVV10": [-1.7, 0.6, 2.2], "optB88-vdW": [-2.8, -0.3, 1.4], "RPBE": [-5.3, -2.4, -0.3], "range": [3.6, 3.0, 2.5], "range_without_RPBE": [1.1, 0.9, 0.8]}}}, "in_rev-vdW-DF2": {"apart": {"Me-amd*": "N to 1 Ru (×2)", "CH3CNCH3*": "C to 1 Ru; N to 1 Ru", "CH3N*": "N to 2 Ru and 1 Si"}, "along_the_path": {"before": {"eV_against_the_top_on_the_structures_mesh": -0.4, "parting_C6–N11_Å": 1.54, "bonded": "N to 1 Ru and 1 Si (×2); C to 1 Ru"}, "top": {"eV_against_the_top_on_the_structures_mesh": 0.0, "parting_C6–N11_Å": 2.16, "bonded": "N to 1 Ru and 1 Si (×2); C to 1 Ru"}, "after": {"eV_against_the_top_on_the_structures_mesh": -1.19, "parting_C6–N11_Å": 3.41, "bonded": "N to 1 Si; C to 1 Ru; N to 2 Ru and 1 Si"}}, "at_the_top": {"bonds_to_the_slab_Å": {"N5–Si(s)": [1.84], "N5–Ru(s)": [2.45], "C6–Ru(s)": [2.07], "N11–Si(s)": [1.77], "N11–Ru(s)": [2.2]}, "own_bonds_Å": {"C1–N5": 1.47, "N5–C6": 1.39, "C6–C7": 1.5, "N11–C12": 1.46}, "bader_charge_e": -1.65, "bader_charges_e": {"C1": 0.3, "N5": -1.36, "C6": 0.28, "C7": 0.03, "N11": -1.36, "C12": 0.33}, "work_function_eV": {"clean": 5.14, "with_it": 4.03}, "d_band_centre_of_the_bonded_atoms_when_clean_eV": -1.33, "largest_move_of_a_slab_atom_Å": 0.26, "wavenumbers_cm-1": "237i 98 124 139 150 171 217 244 258 285 300 305 358 379 475 545 638 850 953 1007 1024 1057 1077 1082 1109 1146 1240 1335 1376 1382 1402 1408 1420 1424 1430 1438 2829 2914 2917 2926 2963 2973 3002 3025 3031", "structure_Å": "C1 0.00 0.00 2.72; H2 -0.54 0.62 3.45; H3 0.27 -0.97 3.18; H4 0.92 0.52 2.43; N5 -0.83 -0.22 1.52; C6 -2.00 -0.96 1.62; C7 -2.68 -1.09 2.95; H8 -3.12 -0.11 3.20; H9 -2.00 -1.37 3.77; H10 -3.50 -1.82 2.89; N11 -1.18 -2.94 1.39; C12 -1.20 -3.81 2.56; H13 -2.17 -3.74 3.10; H14 -1.06 -4.87 2.30; H15 -0.38 -3.54 3.26; Si(s) -0.16 -0.80 -0.09; Ru(s) -1.32 1.56 -0.09; Ru(s) -3.06 -0.72 -0.14; Si(s) -2.28 -3.07 0.01; Ru(s) 0.45 -3.22 -0.07"}}, "run_times": ["a search for a fragment's poses with the learned potential PET-MAD (79 atoms): 512 s on 16 vCPUs (AMD EPYC).", "a search for a step's saddles with the learned potential PET-MAD (79 atoms): 1,104 s on 16 vCPUs (Intel Xeon).", "rev-vdW-DF2 search for a saddle and its ends in our DFT code, with the learned potential PET-MAD choosing the steps (79 atoms): 646 s on 16 vCPUs (Intel Xeon).", "rev-vdW-DF2 relaxation of a slab in our DFT code (64 atoms): 22 s on 16 vCPUs (AMD EPYC).", "rev-vdW-DF2 single point on a slab in our DFT code, with a search for lower electronic states, 3 runs (64 to 79 atoms): 13 to 233 s each on 16 vCPUs (AMD EPYC, Intel Xeon).", "r²SCAN+rVV10 single point on a slab in our DFT code, with a search for lower electronic states, 2 runs (64 to 79 atoms): 57 to 354 s each on 16 vCPUs (AMD EPYC, Intel Xeon).", "optB88-vdW single point on a slab in our DFT code, with a search for lower electronic states, 2 runs (64 to 79 atoms): 25 to 55 s each on 16 vCPUs (AMD EPYC).", "RPBE single point on a slab in our DFT code, with a search for lower electronic states, 2 runs (64 to 79 atoms): 15 to 52 s each on 16 vCPUs (AMD EPYC, Intel Xeon).", "searches for saddles and their ends with a learned potential, and not DFT (79 atoms): 8 s on one shared H100.", "rev-vdW-DF2 force constants of an adsorbate by finite differences in our DFT code, 3 runs (79 atoms): 289 to 1,004 s each on 16 vCPUs (AMD EPYC)."]}